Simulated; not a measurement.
{"series": "Loss of an alkene from OEt in M(OEt)4, in the gas", "what_changes": "the central atom, M", "about": "These values are gathered from the members' own records, and the series may have further members that aren't given here. A pair of members is compared in the methods that have both. The methods disagree on it if two put it in opposite orders, each by more than any stated margin, and it's otherwise too close to tell if one is within that margin. Signs are counted likewise. A percentage is null where the mean size is within the margin. Agreement between methods doesn't show that they're right.", "quantities": [{"quantity": "the reaction's enthalpy at 298 K, in kJ/mol", "methods_and_checks": ["Single points, in Gaussian bases, on PBE0-D3(BJ) structures, with shared vibrational and spin–orbit terms. CCSD(T) is in a triple-zeta basis, with MP2's correction to quadruple zeta. A member may never have been made. The check that follows covers only the members that are marked as within it. On 16 measured enthalpies of reductive elimination (of H2, CH4, SiH4 or a halogen, mostly from groups 13 and 14), ωB97M-V is off by a mean of 11 kJ/mol (3.7%), and passes the marks that were set beforehand."], "members": [{"member": "Ti(OEt)4", "ωB97M-V": 60.1, "PBE0-D3(BJ)": 75.9, "r²SCAN-D4": 69.0, "ωB97M(2)": 64.5, "CCSD(T)": 59.0}, {"member": "Zr(OEt)4", "ωB97M-V": 61.7, "PBE0-D3(BJ)": 77.1, "r²SCAN-D4": 69.9, "ωB97M(2)": 65.0, "CCSD(T)": 60.3}, {"member": "Hf(OEt)4", "ωB97M-V": 60.5, "PBE0-D3(BJ)": 74.5, "r²SCAN-D4": 67.8, "ωB97M(2)": 64.3, "CCSD(T)": 58.6}, {"member": "V(OEt)4", "ωB97M-V": 65.6, "PBE0-D3(BJ)": 79.2, "r²SCAN-D4": 73.5, "ωB97M(2)": 69.9}, {"member": "Mo(OEt)4", "note": "In ωB97M-V the singlet of Mo(OH)(OEt)3 is only 10 kJ/mol higher, which is too little to be sure of its spin.", "ωB97M-V": 64.4, "PBE0-D3(BJ)": 77.9, "r²SCAN-D4": 69.8, "ωB97M(2)": 66.8}, {"member": "Si(OEt)4", "ωB97M-V": 58.5, "PBE0-D3(BJ)": 69.8, "r²SCAN-D4": 63.0, "ωB97M(2)": 58.6, "CCSD(T)": 52.7}, {"member": "Ge(OEt)4", "ωB97M-V": 58.1, "PBE0-D3(BJ)": 68.7, "r²SCAN-D4": 62.8, "ωB97M(2)": 58.3, "CCSD(T)": 52.8}, {"member": "Sn(OEt)4", "ωB97M-V": 57.6, "PBE0-D3(BJ)": 69.3, "r²SCAN-D4": 64.1, "ωB97M(2)": 58.7, "CCSD(T)": 53.4}, {"member": "Pb(OEt)4", "ωB97M-V": 59.0, "PBE0-D3(BJ)": 72.1, "r²SCAN-D4": 68.0, "ωB97M(2)": 61.1, "CCSD(T)": 56.4}], "agreement": {"margin": 4.0, "all methods": {"on_each_member's_sign": {"agree": 9, "disagree": 0}, "on_each_pair's_order": {"agree": 9, "disagree": 0, "too_close_to_tell": 27}}, "PBE0-D3(BJ) against ωB97M-V": {"on_each_member's_sign": {"agree": 9, "disagree": 0}, "on_each_pair's_order": {"agree": 10, "disagree": 0, "too_close_to_tell": 26}, "mean_difference": 13.2, "mean_absolute_difference_as_percent_of_the_mean_size": 21.8, "mean_absolute_difference_in_changes_between_members_as_percent_of_their_mean_size": null}, "r²SCAN-D4 against ωB97M-V": {"on_each_member's_sign": {"agree": 9, "disagree": 0}, "on_each_pair's_order": {"agree": 10, "disagree": 0, "too_close_to_tell": 26}, "mean_difference": 6.93, "mean_absolute_difference_as_percent_of_the_mean_size": 11.4, "mean_absolute_difference_in_changes_between_members_as_percent_of_their_mean_size": null}, "ωB97M(2) against ωB97M-V": {"on_each_member's_sign": {"agree": 9, "disagree": 0}, "on_each_pair's_order": {"agree": 11, "disagree": 0, "too_close_to_tell": 25}, "mean_difference": 2.41, "mean_absolute_difference_as_percent_of_the_mean_size": 4.0, "mean_absolute_difference_in_changes_between_members_as_percent_of_their_mean_size": null}, "CCSD(T) against ωB97M-V": {"on_each_member's_sign": {"agree": 7, "disagree": 0}, "on_each_pair's_order": {"agree": 1, "disagree": 0, "too_close_to_tell": 20}, "mean_difference": -3.19, "mean_absolute_difference_as_percent_of_the_mean_size": 5.4, "mean_absolute_difference_in_changes_between_members_as_percent_of_their_mean_size": null}}}, {"quantity": "the saddle point's enthalpy over the separate reactants at 298 K, in kJ/mol", "methods_and_checks": ["Single points, in Gaussian bases, on PBE0-D3(BJ) structures, with shared vibrational and spin–orbit terms. CCSD(T) is in a triple-zeta basis, with MP2's correction to quadruple zeta. A member may never have been made. The check that follows covers only the members that are marked as within it. A check on 9 measured activation energies (of β-hydride elimination from alkyls of B, Al and Ga, and of the decay of SiH4, Si2H6 and GeH4) missed its marks, as only 5 gave a saddle in PBE0. With ωB97M-V added for such saddles, 9 of the same cases give one, and ωB97M-V is off by a mean of 10 kJ/mol (6.3%), and most on Si2H6, whose saddle lies under its products. Its changes between like molecules are 83% off, and too few are clear for a verdict."], "members": [{"member": "Ti(OEt)4", "ωB97M-V": 262.2, "PBE0-D3(BJ)": 260.6, "r²SCAN-D4": 244.3, "ωB97M(2)": 259.5, "CCSD(T)": 263.2}, {"member": "Zr(OEt)4", "ωB97M-V": 276.9, "PBE0-D3(BJ)": 272.9, "r²SCAN-D4": 257.5, "ωB97M(2)": 276.5, "CCSD(T)": 279.5}, {"member": "Hf(OEt)4", "ωB97M-V": 274.9, "PBE0-D3(BJ)": 271.2, "r²SCAN-D4": 256.5, "ωB97M(2)": 274.5, "CCSD(T)": 279.3}, {"member": "V(OEt)4", "ωB97M-V": 258.7, "PBE0-D3(BJ)": 252.5, "r²SCAN-D4": 228.7, "ωB97M(2)": 254.9}, {"member": "Mo(OEt)4", "note": "In ωB97M-V the singlet of Mo(OH)(OEt)3 is only 10 kJ/mol higher, which is too little to be sure of its spin.", "ωB97M-V": 259.2, "PBE0-D3(BJ)": 251.1, "r²SCAN-D4": 234.7, "ωB97M(2)": 257.2}, {"member": "Si(OEt)4", "ωB97M-V": 261.1, "PBE0-D3(BJ)": 257.9, "r²SCAN-D4": 242.7, "ωB97M(2)": 261.8, "CCSD(T)": 265.6}, {"member": "Ge(OEt)4", "ωB97M-V": 255.5, "PBE0-D3(BJ)": 251.2, "r²SCAN-D4": 236.2, "ωB97M(2)": 255.0, "CCSD(T)": 258.2}, {"member": "Sn(OEt)4", "ωB97M-V": 253.1, "PBE0-D3(BJ)": 247.3, "r²SCAN-D4": 233.3, "ωB97M(2)": 251.4, "CCSD(T)": 253.7}, {"member": "Pb(OEt)4", "note": "PBE0-D3(BJ) gave no saddle here that could be followed down to both sides, so for this barrier the structures and vibrations of the saddle and the reactants are ωB97M-V's.", "ωB97M-V": 245.8, "PBE0-D3(BJ)": 226.3, "r²SCAN-D4": 209.2, "ωB97M(2)": 241.5, "CCSD(T)": 239.8}], "agreement": {"margin": 4.0, "all methods": {"on_each_member's_sign": {"agree": 9, "disagree": 0}, "on_each_pair's_order": {"agree": 24, "disagree": 1, "too_close_to_tell": 11}}, "PBE0-D3(BJ) against ωB97M-V": {"on_each_member's_sign": {"agree": 9, "disagree": 0}, "on_each_pair's_order": {"agree": 25, "disagree": 0, "too_close_to_tell": 11}, "mean_difference": -6.27, "mean_absolute_difference_as_percent_of_the_mean_size": 2.4, "mean_absolute_difference_in_changes_between_members_as_percent_of_their_mean_size": 45.3}, "r²SCAN-D4 against ωB97M-V": {"on_each_member's_sign": {"agree": 9, "disagree": 0}, "on_each_pair's_order": {"agree": 24, "disagree": 1, "too_close_to_tell": 11}, "mean_difference": -22.7, "mean_absolute_difference_as_percent_of_the_mean_size": 8.7, "mean_absolute_difference_in_changes_between_members_as_percent_of_their_mean_size": 59.5}, "ωB97M(2) against ωB97M-V": {"on_each_member's_sign": {"agree": 9, "disagree": 0}, "on_each_pair's_order": {"agree": 25, "disagree": 0, "too_close_to_tell": 11}, "mean_difference": -1.68, "mean_absolute_difference_as_percent_of_the_mean_size": 0.7, "mean_absolute_difference_in_changes_between_members_as_percent_of_their_mean_size": 17.7}, "CCSD(T) against ωB97M-V": {"on_each_member's_sign": {"agree": 7, "disagree": 0}, "on_each_pair's_order": {"agree": 18, "disagree": 0, "too_close_to_tell": 3}, "mean_difference": 1.4, "mean_absolute_difference_as_percent_of_the_mean_size": 1.2, "mean_absolute_difference_in_changes_between_members_as_percent_of_their_mean_size": 28.4}}}]}